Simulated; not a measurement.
{"formula": "PbSnPoSe", "space_group": "R3m", "property": "band gap", "method": {"name": "HSE06, without phonons or spin–orbit coupling, but for the values that name the coupling", "program": "dft", "known_error": "In our tests on 27 semiconductors to which it gave under 1 eV, HSE06 missed the measured gap by 0.2 eV on average."}, "notes": ["The change that spin–orbit coupling makes to the gap is from HSE06 made self-consistent with it.", "In our tests on 16 gaps under 4 eV, HSE06 with the coupling was 0.2 eV narrower than measured on average, and it can be 1 eV narrower in an ionic crystal.", "Coordinates of k are in the reciprocal axes of the conventional cell.", "The remaining notes are on the crystal's structure and ground state.", "Rough estimates, from structures that learned potentials relaxed, put some other structures of this formula higher, and DFT didn't calculate them.", "Nearly all the compounds of Po from which the hull is built are copies of like elements' compounds, so a missing competing phase is likelier than usual."], "caution": "Some of these results are doubtful; see the notes after them.", "structure": {"cell": {"a": 4.458, "c": 21.976}, "sites": [["Pb", "3a", 0, 0, 0], ["Sn", "3a", 0, 0, 0.4841], ["Po", "3a", 0, 0, 0.2336], ["Se", "3a", 0, 0, 0.7377]], "relaxed_in": "r²SCAN+rVV10", "starting_structure": "a guess, made by putting other elements into another crystal's structure, with its cell estimated from like compounds, by learned potentials and a fit to DFT's volumes"}, "values": {"band_gap_eV": 0.27, "gap_type": "direct", "valence_top_at": "zone-boundary point k = (0, 0.5, 1)", "conduction_bottom_at": "zone-boundary point k = (0, 0.5, 1)", "least_direct_gap_eV": 0.27, "band_gap_with_spin_orbit_eV": 0.0}, "ground_state": {"method": "r²SCAN+rVV10", "program": "dft", "energy_above_hull_meV_per_atom": 36, "band_gap_eV": 0.18, "band_gap_with_spin_orbit_eV": 0.0, "magnetic_order": "none"}, "notes_on_the_results": {"notes": ["With the coupling, any gap is under 0.05 eV."]}, "run_times": {"this_property": ["HSE06 single point with band energies, 3 runs (4 atoms, 108 k-points): from 41 s (bands at 3 k-points) to 58 s (bands at 5 k-points) on 16 vCPUs (Intel Xeon), summing to 2.4 min.", "HSE06+SOC single point with band energies (4 atoms, 108 k-points, bands at 2 k-points): 3.3 min on 16 vCPUs (Intel Xeon).", "Together these used 91 vCPU-minutes."]}}